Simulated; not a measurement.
{"material": "P4/mmm TiAlN₂(001) [rock salt (100)] on P2₁/m TaS₃(10-2)", "family": "joints between two conductors", "design": {"substrate": "TaS3", "film": "TiAlN2", "fit": 1}, "method": "One abrupt interface between two stoichiometric slabs in vacuum, at 0 K, with the film strained to the substrate. Indices are on the axes of each space group's standard setting. Each crystal was relaxed beforehand in r²SCAN+rVV10 in VASP. The learned potential PET-MAD ranked its faces and endings, and with D3 chose the arrangement, and but for magnetic metals and some other magnets set the film's thinning and inner displacements and each slab's far face, which DFT holds as they are. r²SCAN+rVV10 in our DFT code (PAW, 480 eV, dipole correction) relaxed up to 6 Å on each side of the interface, and the same atoms of each slab alone, for up to three pairs of endings. The values are those of the pair with the highest work of separation less the cost of its two cuts, which is the potential's less what the bare slabs gain in DFT.", "check_against_measurements": {"summary": "The works were compared with published values for 30 pairs. The 6 pairs of solid elements, whose values rest on estimated surface energies, were 0.27 J/m² off (root mean square), but the 24 of a metal on a carbide, nitride or boride, mostly measured as liquid drops and then raised by 28% (the median by which the solid metals' calculated surface energies exceed their liquids' measured surface tensions), were 1.3 J/m² too high on average, and their differences hardly beat predicting none (1.15 against 1.26 J/m²). The work functions of 41 faces, nearly all of elements, were 0.31 eV off, and 0.11 eV too low on average. Works between other compounds, and the distance, are unchecked. About a fifth of the library was added after this comparison: most of its magnets, ordered alloys and semimetals, every crystal of over 24 atoms, and those with Pr, Nd or a noble gas.", "properties": {"work of separation": {"bar": "missed, with an error in a change of 1.18 J/m², against a bar of 0.45 and 1.44 for predicting no change", "least_change_taken_as_resolved": "1.45 J/m²"}, "contact potential": {"bar": "missed, with an error in a change of 0.41 eV, against a bar of 0.30 and 0.82 for predicting no change", "least_change_taken_as_resolved": "0.45 eV"}}}, "warnings": ["Under this face, TiAlN₂'s ordered cell has planes with unlike shares of Al and Ti, where a random alloy's are alike. So its bare levels and the values belong to this ordering and ending, and needn't be the alloy's.", "TiAlN₂ is a small ordered cell, which stands for a crystal whose mixed atoms are usually disordered.", "Nothing tests how far the two crystals would react in time, or whether this interface could be grown. Other faces, endings or oxygen contents can give very different values."], "substrate": {"formula": "TaS3", "space_group": "P2_1/m", "lattice_lengths_A": [9.538, 3.348, 14.719], "face": "(10-2)", "cells_in_the_ending": 1, "outer_planes_before_relaxing": "S, S at 0.7 Å, S₂ at 1.3 Å, Ta₂S₂ at 1.8 Å (the cut goes through a plane of S₂, and leaves it partly filled, with S)", "on_the_relaxed_bare_face": "each element's outermost atom lies at a depth of 0.0 Å for S and 1.7 Å for Ta", "bare_work_function_eV": 4.68}, "film": {"formula": "TiAlN2", "space_group": "P4/mmm", "lattice_lengths_A": [2.923, 2.923, 4.207], "face": "(001)", "cells_in_the_ending": 1, "outer_planes_before_relaxing": "TiN, AlN at 2.1 Å", "on_the_relaxed_bare_face": "each element's outermost atom lies at a depth of 0.0 Å for N, 0.0 Å for Ti and 2.0 Å for Al", "note": "The lattice lengths are the unstrained crystal's, and the bare levels the strained film's.", "bare_work_function_eV": 1.76}, "fit": "15 cells of TiAlN₂(001) on 2 of TaS₃(10-2), with [120] along [010], in 135.9 Å² and 276 atoms; the film is strained by +3.5% and +2.4% in the plane and −1.7% along its normal", "values": {"work_of_separation_J_per_m2": 0.96, "shortest_distance_across_A": 2.38, "contact_potential_eV": -2.92}, "standard_errors": {}, "definitions": {"work_of_separation_J_per_m2": "The energy to part the interface into two relaxed slabs, with the film still strained.", "shortest_distance_across_A": "The shortest distance between an atom of the substrate and one of the film.", "contact_potential_eV": "The film's work function less the substrate's, on the bare faces that join."}, "search": ["the learned potential PET-MAD, with D3's dispersion, relaxed 32 placings of 4 pairs of endings, and has a work of separation of 0.89 J/m² for this one", "TaS₃ ends, before relaxing and in one cell of its face, in S, S at 0.7 Å, S₂ at 1.3 Å, Ta₂S₂ at 1.8 Å (the cut goes through a plane of S₂, and leaves it partly filled, with S)", "TiAlN₂ ends, before relaxing and in one cell of its face, in TiN, AlN at 2.1 Å", "TiAlN₂'s indices are on its ordered cell's axes, and its (001) is the (100) face of its parent rock salt"], "other_endings": ["in the same DFT with TaS₃ ending in S, S₂ at 1.5 Å, TaS at 1.7 Å (the cut goes through a plane of Ta₂S₂, and leaves it partly filled, with S), which ranks 0.06 J/m² behind: contact potential −3.46 eV and work of separation 0.95 J/m², with a bare work function of 5.22 eV for TaS₃ and Ti–S nearest across (its joined cell's furthest atom, of S, moved 2.11 Å; less sure, for a rearranged joined cell)", "in the same DFT with TiAlN₂ ending in AlN, TiN at 2.1 Å, which ranks 0.11 J/m² behind: contact potential −1.91 eV and work of separation 0.85 J/m², with a bare work function of 2.77 eV for TiAlN₂ and Al–S nearest across (its joined cell's furthest atom, of Al, moved 1.21 Å; less sure, for a rearranged joined cell)"], "bonding": "shortest distance across 2.38 Å (Ti–S, the film's atom first); contacts within 1.17 times their covalent radii and 0.7 Å of both atoms' shortest: Ti–S 6.6 per nm² at 2.38–3.08 Å, Ti–Ta 0.7 per nm² at 3.26 Å", "structure": {"cell_A": [[6.695, 0.0, 0.0], [0.0, 20.3, 0.0], [0.0, 0.0, 40.32]], "symbols": "S S S S S Ta Ta S S S Ta S S Ta S S S Ta Ta S S S S S S S S S S Ta Ta S S S Ta S S Ta S S S Ta Ta S S S S S S S S S S Ta Ta S S S Ta S S Ta S S S Ta Ta S S S S S S S S S S Ta Ta S S S Ta S S Ta S S S Ta Ta S S S S S Al N Ti N Al N Ti N Al N Ti N Al N Ti N Al N Ti N Al N Ti N Al N Ti N Al N Ti N Al N Ti N Al N Ti N Al N Ti N Al N Ti N Al N Ti N Al N Ti N Al N Ti N Al N Ti N Al N Ti N Al N Ti N Al N Ti N Al N Ti N Al N Ti N Al N Ti N Al N Ti N Al N Ti N Al N Ti N Al N Ti N Al N Ti N Al N Ti N Al N Ti N Al N Ti N Al N Ti N Al N Ti N Al N Ti N Al N Ti N Al N Ti N Al N Ti N Al N Ti N Al N Ti N Al N Ti N Al N Ti N Al N Ti N Al N Ti N Al N Ti N Al N Ti N Al N Ti N", "substrate_atoms": 96, "positions_from_the_learned_potential_A": [[2.51, 4.53, 7.14], [2.51, 2.54, 7.78], [2.52, 9.43, 7.61], [2.52, 12.63, 8.29], [0.84, 6.6, 8.98], [0.84, 4.02, 8.95], [0.84, 10.75, 8.68], [2.51, 20.18, 8.97], [2.51, 17.68, 10.34], [2.52, 11.89, 10.21], [2.51, 7.34, 10.7], [2.51, 4.64, 10.68], [0.84, 2.05, 10.62], [0.84, 19.53, 10.64], [0.84, 15.0, 10.76], [0.84, 9.22, 10.69], [0.84, 6.81, 12.39], [2.51, 16.02, 12.33], [2.51, 2.66, 12.35], [2.51, 0.09, 12.32], [0.84, 14.17, 12.67], [0.84, 17.73, 12.95], [0.84, 4.16, 13.48], [2.51, 11.24, 13.71], [0.84, 2.17, 14.17], [2.51, 9.25, 14.4], [2.52, 15.94, 14.94], [2.52, 19.5, 15.27], [0.84, 13.35, 15.47], [0.84, 10.78, 15.48], [0.85, 17.64, 15.58], [2.5, 6.64, 15.61], [2.57, 4.29, 17.47], [2.52, 18.65, 17.16], [2.52, 14.1, 17.16], [2.5, 11.51, 17.17], [0.79, 8.93, 17.24], [0.85, 6.18, 17.32], [0.94, 1.6, 17.86], [0.85, 15.93, 17.61], [0.87, 13.58, 19.05], [2.62, 2.65, 19.4], [2.45, 9.75, 18.92], [2.49, 7.04, 18.98], [0.98, 0.79, 19.76], [0.98, 4.0, 20.61], [0.86, 11.57, 19.89], [0.75, 9.05, 20.57], [5.86, 4.53, 7.14], [5.86, 2.54, 7.78], [5.86, 9.43, 7.61], [5.86, 12.63, 8.29], [4.19, 6.6, 8.98], [4.18, 4.02, 8.95], [4.19, 10.75, 8.68], [5.86, 20.18, 8.97], [5.86, 17.68, 10.34], [5.86, 11.89, 10.21], [5.86, 7.34, 10.7], [5.86, 4.64, 10.68], [4.18, 2.05, 10.62], [4.18, 19.53, 10.64], [4.18, 15.0, 10.76], [4.19, 9.22, 10.69], [4.19, 6.81, 12.39], [5.86, 16.02, 12.33], [5.86, 2.66, 12.35], [5.86, 0.09, 12.32], [4.19, 14.17, 12.67], [4.18, 17.73, 12.95], [4.18, 4.16, 13.48], [5.86, 11.24, 13.71], [4.18, 2.17, 14.17], [5.86, 9.25, 14.4], [5.87, 15.95, 14.94], [5.87, 19.5, 15.27], [4.2, 13.34, 15.48], [4.19, 10.78, 15.49], [4.19, 17.64, 15.58], [5.85, 6.66, 15.61], [5.9, 4.31, 17.5], [5.88, 18.65, 17.16], [5.87, 14.1, 17.17], [5.87, 11.5, 17.18], [4.14, 8.93, 17.25], [4.2, 6.18, 17.31], [4.3, 1.34, 18.06], [4.19, 15.92, 17.62], [4.21, 13.52, 19.02], [6.0, 2.66, 19.46], [5.8, 9.72, 18.93], [5.83, 7.04, 18.99], [4.34, 0.91, 20.09], [4.3, 4.17, 20.39], [4.18, 11.5, 19.82], [4.05, 9.09, 20.67], [3.67, 5.77, 33.09], [5.66, 6.45, 33.18], [5.67, 6.44, 31.07], [3.66, 5.77, 31.05], [3.66, 5.77, 29.02], [5.67, 6.44, 29.02], [5.67, 6.44, 26.98], [3.66, 5.76, 27.0], [3.66, 5.74, 24.94], [5.67, 6.44, 24.97], [5.67, 6.44, 22.98], [3.65, 5.8, 22.99], [5.0, 8.48, 33.09], [0.31, 9.15, 33.18], [0.31, 9.15, 31.07], [5.0, 8.47, 31.05], [5.0, 8.47, 29.02], [0.31, 9.15, 29.02], [0.32, 9.16, 26.98], [5.0, 8.48, 27.0], [5.01, 8.48, 24.99], [0.33, 9.16, 24.98], [0.34, 9.13, 22.94], [5.05, 8.44, 23.1], [0.99, 7.12, 33.09], [2.99, 7.8, 33.18], [2.99, 7.8, 31.07], [0.98, 7.12, 31.05], [0.98, 7.12, 29.02], [2.99, 7.8, 29.02], [2.99, 7.79, 26.98], [0.99, 7.12, 27.0], [1.0, 7.1, 24.96], [2.99, 7.79, 24.96], [3.03, 7.8, 22.93], [1.0, 7.1, 23.01], [3.67, 12.54, 33.09], [5.66, 13.21, 33.18], [5.67, 13.21, 31.07], [3.66, 12.53, 31.05], [3.66, 12.53, 29.02], [5.67, 13.21, 29.02], [5.67, 13.22, 26.97], [3.66, 12.54, 26.98], [3.65, 12.5, 24.92], [5.66, 13.23, 24.92], [5.66, 13.2, 22.93], [3.65, 12.53, 22.95], [6.34, 11.18, 33.09], [1.65, 11.86, 33.18], [1.65, 11.86, 31.07], [6.34, 11.18, 31.05], [6.34, 11.18, 29.02], [1.65, 11.86, 29.02], [1.65, 11.87, 26.97], [6.34, 11.19, 26.99], [6.33, 11.16, 24.94], [1.64, 11.89, 24.93], [1.62, 11.84, 22.9], [6.31, 11.18, 22.98], [2.33, 9.83, 33.09], [4.33, 10.51, 33.18], [4.33, 10.5, 31.07], [2.32, 9.83, 31.05], [2.32, 9.83, 29.02], [4.33, 10.5, 29.02], [4.33, 10.52, 26.98], [2.33, 9.83, 27.0], [2.33, 9.82, 24.97], [4.33, 10.52, 24.95], [4.31, 10.5, 22.86], [2.32, 9.84, 23.06], [5.0, 15.24, 33.09], [0.31, 15.92, 33.18], [0.31, 15.92, 31.07], [5.0, 15.24, 31.05], [5.0, 15.24, 29.02], [0.31, 15.92, 29.02], [0.31, 15.92, 26.97], [5.0, 15.24, 26.97], [5.0, 15.23, 24.91], [0.31, 15.92, 24.91], [0.31, 15.9, 22.92], [5.0, 15.24, 22.91], [0.99, 13.89, 33.09], [2.99, 14.57, 33.18], [2.99, 14.56, 31.07], [0.98, 13.89, 31.05], [0.98, 13.89, 29.02], [2.99, 14.56, 29.02], [2.99, 14.57, 26.97], [0.98, 13.89, 26.98], [0.98, 13.87, 24.91], [2.98, 14.58, 24.91], [2.99, 14.55, 22.92], [0.97, 13.89, 22.91], [3.67, 19.3, 33.09], [5.66, 19.98, 33.18], [5.67, 19.98, 31.07], [3.66, 19.3, 31.05], [3.66, 19.3, 29.02], [5.67, 19.98, 29.02], [5.67, 19.98, 26.96], [3.66, 19.3, 26.97], [3.65, 19.33, 24.92], [5.67, 19.97, 24.91], [5.67, 20.01, 22.92], [3.66, 19.3, 22.93], [6.34, 17.95, 33.09], [1.65, 18.63, 33.18], [1.65, 18.62, 31.07], [6.34, 17.95, 31.05], [6.34, 17.95, 29.02], [1.65, 18.62, 29.02], [1.65, 18.63, 26.96], [6.34, 17.95, 26.97], [6.34, 17.97, 24.91], [1.65, 18.62, 24.91], [1.64, 18.64, 22.93], [6.34, 17.96, 22.9], [2.33, 16.6, 33.09], [4.33, 17.27, 33.18], [4.33, 17.27, 31.07], [2.32, 16.59, 31.05], [2.32, 16.59, 29.02], [4.33, 17.27, 29.02], [4.33, 17.27, 26.97], [2.32, 16.6, 26.97], [2.32, 16.59, 24.91], [4.33, 17.27, 24.91], [4.33, 17.28, 22.94], [2.32, 16.6, 22.9], [5.0, 1.71, 33.09], [0.31, 2.39, 33.18], [0.31, 2.38, 31.07], [5.0, 1.71, 31.05], [5.0, 1.71, 29.02], [0.31, 2.38, 29.02], [0.31, 2.38, 26.97], [5.0, 1.7, 26.98], [5.03, 1.76, 24.91], [0.31, 2.38, 24.92], [0.35, 2.47, 22.73], [5.0, 1.72, 22.95], [0.99, 0.36, 33.09], [2.99, 1.03, 33.18], [2.99, 1.03, 31.07], [0.98, 0.35, 31.05], [0.98, 0.35, 29.02], [2.99, 1.03, 29.02], [2.99, 1.02, 26.97], [0.98, 0.35, 26.97], [0.97, 0.42, 24.9], [2.99, 1.01, 24.93], [3.0, 1.05, 22.92], [0.98, 0.37, 22.91], [6.34, 4.42, 33.09], [1.65, 5.09, 33.18], [1.65, 5.09, 31.07], [6.34, 4.41, 31.05], [6.34, 4.41, 29.02], [1.65, 5.09, 29.02], [1.66, 5.09, 26.98], [6.34, 4.41, 27.0], [6.34, 4.39, 24.96], [1.66, 5.09, 24.95], [1.63, 5.09, 22.89], [6.3, 4.45, 23.05], [2.33, 3.06, 33.09], [4.33, 3.74, 33.18], [4.33, 3.74, 31.07], [2.32, 3.06, 31.05], [2.32, 3.06, 29.02], [4.33, 3.74, 29.02], [4.33, 3.73, 26.98], [2.32, 3.05, 26.99], [2.32, 3.08, 24.95], [4.33, 3.74, 24.96], [4.34, 3.74, 22.82], [2.36, 3.06, 23.04]], "relaxed_positions_A": [[2.51, 4.53, 7.14], [2.51, 2.54, 7.78], [2.52, 9.43, 7.61], [2.52, 12.63, 8.29], [0.84, 6.6, 8.98], [0.84, 4.02, 8.95], [0.84, 10.75, 8.68], [2.51, 20.18, 8.97], [2.51, 17.68, 10.34], [2.52, 11.89, 10.21], [2.51, 7.34, 10.7], [2.51, 4.64, 10.68], [0.84, 2.05, 10.62], [0.84, 19.53, 10.64], [0.84, 15.0, 10.76], [0.84, 9.22, 10.69], [0.84, 6.81, 12.39], [2.51, 16.02, 12.33], [2.51, 2.66, 12.35], [2.51, 0.09, 12.32], [0.84, 14.17, 12.67], [0.84, 17.73, 12.95], [0.84, 4.16, 13.48], [2.51, 11.24, 13.71], [0.84, 2.17, 14.17], [2.51, 9.25, 14.4], [2.52, 15.95, 14.94], [2.52, 19.53, 15.24], [0.84, 13.36, 15.43], [0.83, 10.79, 15.5], [0.84, 17.66, 15.58], [2.48, 6.69, 15.59], [2.56, 4.31, 17.45], [2.52, 18.71, 17.14], [2.52, 14.16, 17.07], [2.52, 11.55, 17.16], [0.78, 8.98, 17.29], [0.85, 6.23, 17.32], [0.96, 1.62, 17.89], [0.84, 15.99, 17.6], [0.86, 13.61, 18.99], [2.64, 2.68, 19.43], [2.55, 9.76, 18.92], [2.51, 7.06, 18.95], [0.96, 0.84, 19.83], [1.01, 4.1, 20.53], [0.85, 11.55, 19.85], [0.76, 9.06, 20.5], [5.86, 4.53, 7.14], [5.86, 2.54, 7.78], [5.86, 9.43, 7.61], [5.86, 12.63, 8.29], [4.19, 6.6, 8.98], [4.18, 4.02, 8.95], [4.19, 10.75, 8.68], [5.86, 20.18, 8.97], [5.86, 17.68, 10.34], [5.86, 11.89, 10.21], [5.86, 7.34, 10.7], [5.86, 4.64, 10.68], [4.18, 2.05, 10.62], [4.18, 19.53, 10.64], [4.18, 15.0, 10.76], [4.19, 9.22, 10.69], [4.19, 6.81, 12.39], [5.86, 16.02, 12.33], [5.86, 2.66, 12.35], [5.86, 0.09, 12.32], [4.19, 14.17, 12.67], [4.18, 17.73, 12.95], [4.18, 4.16, 13.48], [5.86, 11.24, 13.71], [4.18, 2.17, 14.17], [5.86, 9.25, 14.4], [5.86, 15.95, 14.94], [5.86, 19.53, 15.25], [4.19, 13.36, 15.42], [4.18, 10.79, 15.48], [4.19, 17.66, 15.58], [5.85, 6.71, 15.59], [5.91, 4.34, 17.45], [5.87, 18.7, 17.15], [5.86, 14.15, 17.07], [5.84, 11.54, 17.18], [4.14, 8.93, 17.21], [4.2, 6.19, 17.3], [4.34, 1.38, 18.1], [4.19, 15.98, 17.62], [4.2, 13.62, 18.99], [5.99, 2.72, 19.46], [5.7, 9.73, 18.95], [5.81, 7.07, 18.97], [4.36, 0.94, 20.17], [4.3, 4.25, 20.32], [4.16, 11.61, 19.85], [4.03, 9.09, 20.7], [3.69, 5.84, 33.05], [5.69, 6.51, 33.13], [5.69, 6.51, 31.03], [3.68, 5.83, 31.01], [3.68, 5.83, 28.98], [5.69, 6.51, 28.98], [5.7, 6.5, 26.93], [3.69, 5.83, 26.94], [3.69, 5.79, 24.87], [5.7, 6.49, 24.91], [5.71, 6.51, 22.92], [3.69, 5.87, 22.92], [5.03, 8.54, 33.05], [0.33, 9.22, 33.13], [0.34, 9.22, 31.03], [5.02, 8.54, 31.01], [5.02, 8.54, 28.98], [0.34, 9.22, 28.98], [0.35, 9.22, 26.94], [5.03, 8.54, 26.95], [5.03, 8.55, 24.94], [0.36, 9.23, 24.93], [0.34, 9.2, 22.85], [5.1, 8.5, 23.05], [1.01, 7.19, 33.05], [3.01, 7.87, 33.13], [3.01, 7.86, 31.03], [1.0, 7.19, 31.01], [1.01, 7.19, 28.98], [3.01, 7.86, 28.98], [3.02, 7.85, 26.93], [1.01, 7.18, 26.95], [1.04, 7.16, 24.9], [3.02, 7.87, 24.89], [3.06, 7.88, 22.83], [1.03, 7.16, 22.95], [3.69, 12.6, 33.05], [5.69, 13.28, 33.13], [5.69, 13.28, 31.03], [3.68, 12.6, 31.01], [3.68, 12.6, 28.98], [5.69, 13.28, 28.98], [5.69, 13.28, 26.91], [3.68, 12.61, 26.93], [3.67, 12.55, 24.87], [5.68, 13.3, 24.86], [5.68, 13.27, 22.86], [3.67, 12.6, 22.9], [6.37, 11.25, 33.05], [1.67, 11.93, 33.13], [1.68, 11.92, 31.03], [6.36, 11.25, 31.01], [6.36, 11.25, 28.98], [1.68, 11.92, 28.98], [1.67, 11.94, 26.92], [6.36, 11.25, 26.94], [6.35, 11.21, 24.88], [1.66, 11.96, 24.87], [1.65, 11.9, 22.81], [6.34, 11.24, 22.92], [2.35, 9.9, 33.05], [4.35, 10.57, 33.13], [4.35, 10.57, 31.03], [2.34, 9.89, 31.01], [2.34, 9.89, 28.98], [4.35, 10.57, 28.98], [4.35, 10.59, 26.93], [2.35, 9.9, 26.95], [2.35, 9.88, 24.91], [4.35, 10.58, 24.88], [4.35, 10.57, 22.75], [2.34, 9.92, 23.0], [5.03, 15.31, 33.05], [0.33, 15.99, 33.13], [0.34, 15.98, 31.03], [5.02, 15.31, 31.01], [5.02, 15.31, 28.98], [0.34, 15.98, 28.98], [0.33, 15.99, 26.91], [5.02, 15.31, 26.93], [5.02, 15.3, 24.86], [0.33, 15.99, 24.85], [0.33, 15.98, 22.86], [5.02, 15.3, 22.85], [1.01, 13.96, 33.05], [3.01, 14.63, 33.13], [3.01, 14.63, 31.03], [1.0, 13.95, 31.01], [1.01, 13.95, 28.98], [3.01, 14.63, 28.98], [3.01, 14.64, 26.91], [1.0, 13.96, 26.93], [1.0, 13.93, 24.86], [3.0, 14.65, 24.85], [3.0, 14.63, 22.85], [1.0, 13.95, 22.86], [3.69, 19.37, 33.05], [5.69, 20.05, 33.13], [5.69, 20.04, 31.03], [3.68, 19.37, 31.01], [3.68, 19.37, 28.98], [5.69, 20.04, 28.98], [5.7, 20.05, 26.91], [3.68, 19.37, 26.92], [3.67, 19.42, 24.86], [5.69, 20.04, 24.84], [5.67, 20.07, 22.82], [3.67, 19.36, 22.87], [6.37, 18.02, 33.05], [1.67, 18.69, 33.13], [1.68, 18.69, 31.03], [6.36, 18.01, 31.01], [6.36, 18.01, 28.98], [1.68, 18.69, 28.98], [1.67, 18.7, 26.9], [6.36, 18.02, 26.92], [6.36, 18.04, 24.85], [1.67, 18.67, 24.85], [1.68, 18.68, 22.87], [6.35, 18.02, 22.84], [2.35, 16.66, 33.05], [4.35, 17.34, 33.13], [4.35, 17.34, 31.03], [2.34, 16.66, 31.01], [2.34, 16.66, 28.98], [4.35, 17.34, 28.98], [4.35, 17.34, 26.91], [2.34, 16.66, 26.93], [2.34, 16.66, 24.86], [4.35, 17.33, 24.85], [4.35, 17.33, 22.87], [2.34, 16.66, 22.84], [5.03, 1.78, 33.05], [0.33, 2.45, 33.13], [0.34, 2.45, 31.03], [5.02, 1.77, 31.01], [5.02, 1.77, 28.98], [0.34, 2.45, 28.98], [0.33, 2.44, 26.94], [5.02, 1.77, 26.93], [5.05, 1.84, 24.84], [0.33, 2.44, 24.86], [0.4, 2.55, 22.52], [5.02, 1.78, 22.89], [1.01, 0.42, 33.05], [3.01, 1.1, 33.13], [3.01, 1.1, 31.03], [1.0, 0.42, 31.01], [1.01, 0.42, 28.98], [3.01, 1.1, 28.98], [3.01, 1.09, 26.92], [1.0, 0.42, 26.92], [0.98, 0.53, 24.82], [3.0, 1.08, 24.86], [3.0, 1.12, 22.79], [1.0, 0.43, 22.84], [6.37, 4.48, 33.05], [1.67, 5.16, 33.13], [1.68, 5.16, 31.03], [6.36, 4.48, 31.01], [6.36, 4.48, 28.98], [1.68, 5.16, 28.98], [1.68, 5.16, 26.93], [6.37, 4.47, 26.94], [6.36, 4.42, 24.88], [1.69, 5.16, 24.89], [1.68, 5.14, 22.79], [6.34, 4.5, 22.98], [2.35, 3.13, 33.05], [4.35, 3.81, 33.13], [4.35, 3.8, 31.03], [2.34, 3.13, 31.01], [2.34, 3.13, 28.98], [4.35, 3.8, 28.98], [4.36, 3.8, 26.93], [2.34, 3.12, 26.94], [2.34, 3.14, 24.88], [4.36, 3.8, 24.89], [4.39, 3.77, 22.68], [2.39, 3.15, 22.99]], "largest_force_eV_per_A": 0.06}, "run_times": ["structure search with the learned potential PET-MAD and D3 (276 atoms): 544 s on 16 vCPUs (AMD EPYC).", "r²SCAN+rVV10 relaxation of a slab in our DFT code, 7 runs (96 to 276 atoms): 176 to 4,018 s each on 16 vCPUs (Intel Xeon).", "r²SCAN+rVV10 single point of a slab in our DFT code, 3 runs (276 atoms): 328 to 353 s each on 60 vCPUs (AMD EPYC, Intel Xeon).", "r²SCAN+rVV10 single point of a slab in our DFT code, 4 runs (96 to 180 atoms): 94 to 305 s each on 16 vCPUs (Intel Xeon).", "r²SCAN+rVV10 relaxation of a slab in our DFT code (276 atoms): 1,099 s on 60 vCPUs (AMD EPYC)."]}